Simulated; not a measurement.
{"formula": "C5H4NI", "space_group": "Fdd2", "property": "band gap under pressure", "method": {"name": "r²SCAN+rVV10, from cells of slightly less and more volume with the shape and atoms relaxed, at 0 K", "program": "dft", "known_error": "In our tests of r²SCAN on nine mostly stiff crystals without moments, the gap's dE/d ln V was on average 1.0 eV from the measured one and its dE/dP 7 meV per GPa, though a soft crystal's error per GPa can be many times that."}, "notes": ["Its molecules, chains or layers are only weakly bound to one another, so the modulus, and any slope per GPa, is rough.", "The slopes leave out spin–orbit coupling, which can change them.", "The remaining notes are on the crystal's structure and ground state.", "In a crystal of molecules, the gap in r²SCAN+rVV10 was typically 35 to 45% narrower than by G₀W₀ in our tests."], "caution": "Some of these results are doubtful; see the notes after them.", "values": {"gap_slope_with_pressure_meV_per_GPa": -136, "gap_slope_with_log_volume_eV": 1.36, "least_direct_gap_slope_with_log_volume_eV": 1.42, "hydrostatic_bulk_modulus_GPa": 10.0}, "structure": {"cell": {"a": 10.244, "b": 13.989, "c": 7.812}, "sites": [["C", "8a", 0, 0, 0], ["C", "16b", 0.1054, 0.0265, 0.7319], ["C", "16b", 0.1103, 0.0283, 0.9096], ["H", "16b", 0.0515, 0.3017, 0.2235], ["H", "16b", 0.06, 0.2984, 0.9082], ["N", "8a", 0, 0, 0.6432], ["I", "8a", 0, 0, 0.2696]], "relaxed_in": "r²SCAN+rVV10", "starting_structure": "a measured one from the Crystallography Open Database"}, "ground_state": {"method": "r²SCAN+rVV10", "program": "dft", "energy_above_hull_meV_per_atom": 351, "band_gap_eV": 3.78, "band_gap_with_spin_orbit_eV": 3.71, "magnetic_order": "none"}, "notes_on_the_results": {"notes": ["With 2% less and more volume (steps of 0.02 in ln V), and the shape and atoms relaxed, the pressure changes by +0.22 and −0.18 GPa, which is a bulk modulus of 10.0 GPa. Each 1% of volume changes a by 0.29%, b by 0.67% and c by 0.04%.", "The r²SCAN+rVV10 gap changes by −28 meV when squeezed and by +27 meV when stretched, so dE/d ln V is 1.36 eV and dE/dP is −136.2 meV per GPa.", "The least direct gap changes by −29 meV when squeezed and by +27 meV when stretched, so its dE/d ln V is 1.42 eV and its dE/dP is −142.5 meV per GPa.", "Its elastic constants didn't settle whether the structure is mechanically stable, and these results are for it with its symmetry kept.", "The remaining notes are on the crystal's structure and ground state.", "Its volume ends 5% smaller than in the measured structure from which it began. The calculation leaves out thermal and zero-point expansion."]}, "run_times": {"this_property": ["r²SCAN+rVV10 relaxation in a fixed cell, 8 runs (22 atoms, 144 k-points): from 18 s (3 steps) to 45 s (5 steps) on 16 vCPUs (Intel Xeon), summing to 3.7 min.", "r²SCAN+rVV10 single point with band energies, 3 runs (22 atoms, 45 k-points, bands at 44 k-points): 17 to 23 s each on 16 vCPUs (Intel Xeon), summing to 62 s.", "Together these used 76 vCPU-minutes."]}}